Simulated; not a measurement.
{"material": "amorphous SiO₂/largely crystalline HfO₂ with an oxide layer of 75% Lu and 25% La", "family": "dipole layers between amorphous silica and largely crystalline hafnia", "design": {"dopant": "La", "codopant": "Lu", "share": 75}, "added_cations_1e14_per_cm2": {"La": 1.81, "Lu": 5.44}, "method": "Learned potentials made this structure. NEP89 quenched the two films, and PET-MAD relaxed them, and then, with every mass set to 25 u, melted the middle of the stack at 5000 K, held it at 3200 K for 4.5 ps, cooled it to 1400 K in 9 ps and then to 100 K, and relaxed it. r²SCAN at 500 eV (PAW, Γ point, dipole correction) then relaxed it for up to 12 steps, towards 0.12 eV/Å. Atoms tagged 0 stayed where the potentials put them, and those tagged 2 moved as one body. The undoped stacks' and crystalline oxides' values were calculated beforehand in the DFT code, with the same PAW files. A threshold shift is the vacuum step of a blank, which is the same stack with a layer of HfO₂, less this stack's.", "check_against_measurements": "This method missed its check: for six elements, differences between mean shifts were 0.32 V off, where 0.25 was allowed and predicting no change gives 0.44. That supports a large change's direction, and not its size. The other quantities are unchecked. No measured shift was compared for Lu.", "limits": "There is no silicon channel, gate metal or fixed charge, and the layer was put at the interface by hand. The potentials have no explicit long-range electrostatics. PET-MAD's energies favour large dipoles more than r²SCAN's do, so it probably exaggerates differences between layers. The slab's free faces can set its gap. The melt's height is fixed by an assumed volume for each oxide, which the added thickness mostly repeats.", "note": "This is one small glass. Its step scatters from glass to glass by 0.6 to 1.2 V, depending on the layer, so only the mean of many is a prediction. A state's shares are as the DFT code divides it among the atoms, and another division would give other shares.", "zero_of_the_shifts": "The blank only adds HfO₂ to HfO₂, which should shift nothing, yet its vacuum step lies 0.26 ± 0.05 V from that of the stack with no layer, for an unknown cause. So the zero of these shifts is unsure by about that much, and those from the blank were mostly more negative than the measured ones.", "threshold_shift_of_all_cells_V": {"mean": -0.294, "standard_error": 0.073, "cells": 128, "mean_from_the_stack_with_no_layer": -0.029}, "r2SCAN": {"vacuum_step_hafnia_less_silica_eV": -2.28, "slab_gap_eV": 3.479, "highest_filled_state_shares": {"O": 0.93, "Si": 0.03, "Hf": 0.0, "Lu": 0.04, "La": 0.0}, "lowest_empty_state_shares": {"O": 0.51, "Si": 0.0, "Hf": 0.47, "Lu": 0.01, "La": 0.0}, "threshold_shift_V": 0.605, "largest_force_left_eV_per_angstrom": 0.313, "dopants": {"La": {"effective_coordination_number": 5.25, "oxygen_bond_angstrom": 2.46, "share_of_its_oxygens_on_Si": 0.6, "share_of_its_oxygens_on_Hf": 0.4}, "Lu": {"effective_coordination_number": 4.78, "oxygen_bond_angstrom": 2.192, "share_of_its_oxygens_on_Si": 0.63, "share_of_its_oxygens_on_Hf": 0.48}}, "Si_O_Si_bridges": 36, "oxygens_on_one_Si": 24, "O_O_bonds": 0}, "structure_from_the_learned_potentials": {"cell_angstrom": [10.5, 10.5, 29.0], "elements": "O O O Si O O O Si Si Si O O O O Si O O O O O O O O O O Si Si O O O Si Si O Si O O Si O O O Si Si Si O Si O O Si O O O O O O O O Si O Si O O Si Si O Si O Si Si O Si O O O Hf O O Hf O O Hf O O O Hf O O Hf Hf Hf O O Hf Hf O O O Hf Hf O O O O O O O Hf O Hf Hf Hf O O O O O O O Hf O O Hf O O Hf O Hf O O O Hf Hf O Hf O O O O O O O O Hf Hf O O Lu O O La O O O O O La O Lu Lu Lu Lu O Lu O O", "tags": "10011101101011011000001010011010111000100000101001110010001011000011011122122111111212222111221121222212211112121222111122112111111121211222212111111111111111111111", "positions_angstrom": [[3.955, 6.986, 15.307], [8.244, 7.063, 5.083], [1.873, 1.411, 6.902], [9.571, 2.575, 14.438], [2.722, 10.11, 19.335], [2.362, 6.184, 10.058], [1.326, 9.439, 7.171], [6.626, 6.216, 10.568], [10.2, 2.79, 9.517], [7.905, 9.722, 8.378], [4.912, 9.404, 11.646], [9.821, 8.393, 6.361], [5.231, 5.642, 9.996], [2.312, 8.16, 11.885], [4.308, 3.884, 6.291], [0.914, 7.404, 14.827], [6.208, 3.183, 10.033], [9.495, 9.501, 8.708], [7.973, 9.884, 5.168], [5.726, 4.216, 5.568], [7.394, 2.097, 5.435], [3.8, 10.243, 7.396], [1.325, 2.879, 9.767], [7.485, 3.846, 7.485], [7.636, 5.962, 9.348], [7.238, 3.66, 5.872], [0.405, 1.994, 6.651], [6.892, 5.539, 12.044], [6.784, 7.773, 10.925], [1.698, 5.361, 7.638], [6.381, 9.335, 11.031], [2.68, 9.256, 8.019], [3.723, 3.666, 10.521], [0.83, 8.986, 14.368], [9.407, 1.944, 10.627], [7.784, 0.582, 7.498], [1.443, 4.853, 6.108], [3.001, 4.612, 5.597], [2.731, 1.342, 11.336], [8.394, 4.509, 5.093], [8.338, 4.94, 8.342], [3.43, 1.327, 7.292], [1.965, 6.646, 8.577], [0.536, 7.417, 8.634], [8.675, 2.366, 17.441], [4.382, 4.26, 7.895], [9.439, 4.219, 9.319], [0.031, 8.687, 7.764], [7.431, 8.528, 7.34], [2.238, 9.694, 9.49], [2.383, 9.499, 14.49], [7.375, 10.247, 11.954], [0.649, 3.451, 6.015], [0.347, 5.81, 5.304], [6.827, 9.941, 9.562], [4.195, 2.248, 6.204], [9.213, 5.822, 5.619], [9.158, 5.789, 7.246], [7.107, 6.056, 13.627], [9.852, 1.128, 5.771], [3.638, 6.151, 12.485], [2.834, 2.35, 10.094], [8.248, 0.815, 5.944], [3.086, 7.684, 7.959], [8.273, 8.459, 5.924], [10.147, 2.132, 8.047], [2.31, 6.536, 11.625], [4.964, 4.09, 9.475], [3.798, 1.894, 8.764], [5.41, 7.756, 15.453], [0.189, 9.307, 12.88], [6.367, 4.884, 14.415], [9.228, 1.055, 21.641], [5.304, 9.892, 22.342], [6.088, 4.847, 18.928], [4.03, 2.749, 23.54], [5.503, 6.212, 22.029], [3.03, 2.321, 18.955], [9.459, 7.982, 21.122], [0.74, 4.352, 19.058], [0.919, 3.031, 17.541], [3.878, 2.525, 15.033], [10.238, 9.836, 15.217], [2.924, 7.775, 23.286], [8.267, 6.468, 18.551], [1.136, 4.425, 21.846], [5.397, 2.679, 21.999], [7.858, 1.012, 23.177], [0.466, 6.422, 21.829], [7.31, 1.533, 17.819], [5.402, 2.47, 19.891], [7.866, 4.875, 19.76], [2.684, 4.428, 23.149], [3.485, 9.73, 23.734], [8.825, 3.741, 21.332], [7.191, 6.763, 20.946], [0.065, 2.623, 22.106], [1.182, 1.154, 18.702], [6.103, 8.161, 22.831], [6.952, 6.0, 23.527], [3.89, 4.332, 21.504], [6.418, 4.398, 21.622], [3.33, 4.604, 17.16], [8.818, 9.534, 23.14], [1.229, 8.37, 22.376], [3.239, 9.77, 16.426], [10.244, 8.438, 17.297], [3.051, 8.053, 19.585], [4.348, 0.835, 19.28], [8.079, 7.634, 22.701], [2.827, 8.094, 17.492], [9.226, 2.682, 23.659], [2.423, 5.076, 19.594], [1.553, 2.758, 23.712], [1.654, 6.184, 23.59], [1.208, 0.766, 22.171], [0.691, 6.001, 17.714], [4.139, 4.235, 19.136], [5.631, 9.769, 20.05], [7.64, 10.079, 15.428], [10.315, 9.862, 21.578], [3.957, 7.802, 21.628], [8.012, 9.249, 18.639], [2.087, 2.874, 15.899], [6.241, 0.069, 23.917], [2.33, 6.177, 16.458], [4.697, 0.324, 17.365], [0.522, 2.5, 20.065], [2.028, 0.797, 16.786], [9.992, 7.417, 18.914], [0.009, 5.742, 13.916], [8.819, 1.527, 13.459], [7.99, 4.326, 23.025], [1.535, 4.822, 15.127], [6.521, 0.951, 21.613], [1.286, 7.423, 20.044], [8.611, 2.612, 15.833], [6.751, 2.765, 23.508], [9.382, 6.058, 23.037], [3.907, 0.953, 21.663], [4.109, 6.04, 23.548], [8.989, 9.844, 16.902], [2.783, 1.149, 23.31], [0.03, 10.162, 19.672], [0.603, 2.198, 14.772], [7.418, 1.957, 11.42], [9.741, 1.103, 17.689], [8.632, 6.601, 13.833], [6.045, 1.359, 15.31], [4.54, 6.78, 19.418], [9.996, 5.586, 20.12], [6.102, 2.206, 13.142], [9.524, 4.043, 13.808], [6.222, 7.6, 16.772], [4.651, 3.928, 13.144], [8.872, 3.613, 18.44], [4.017, 8.258, 13.165], [8.706, 9.951, 13.579], [7.566, 0.502, 19.691], [6.465, 7.593, 18.824], [0.96, 5.872, 12.243], [1.62, 10.091, 11.325], [6.153, 7.439, 13.973], [4.88, 9.326, 15.128]]}, "structure_after_r2SCAN": {"cell_angstrom": [10.5, 10.5, 29.0], "elements": "O O O Si O O O Si Si Si O O O O Si O O O O O O O O O O Si Si O O O Si Si O Si O O Si O O O Si Si Si O Si O O Si O O O O O O O O Si O Si O O Si Si O Si O Si Si O Si O O O Hf O O Hf O O Hf O O O Hf O O Hf Hf Hf O O Hf Hf O O O Hf Hf O O O O O O O Hf O Hf Hf Hf O O O O O O O Hf O O Hf O O Hf O Hf O O O Hf Hf O Hf O O O O O O O O Hf Hf O O Lu O O La O O O O O La O Lu Lu Lu Lu O Lu O O", "tags": "10011101101011011000001010011010111000100000101001110010001011000011011122122111111212222111221121222212211112121222111122112111111121211222212111111111111111111111", "positions_angstrom": [[3.92, 7.329, 15.103], [8.244, 7.063, 5.083], [1.873, 1.411, 6.902], [9.658, 2.821, 14.071], [2.668, 10.388, 18.983], [2.385, 6.229, 10.054], [1.326, 9.439, 7.171], [6.626, 6.331, 10.529], [10.283, 2.8, 9.495], [7.905, 9.722, 8.378], [4.88, 9.556, 11.503], [9.821, 8.393, 6.361], [5.23, 5.695, 10.01], [2.14, 8.453, 11.704], [4.308, 3.884, 6.291], [0.861, 7.658, 14.713], [6.278, 3.291, 9.972], [9.495, 9.501, 8.708], [7.973, 9.884, 5.168], [5.726, 4.216, 5.568], [7.394, 2.097, 5.435], [3.8, 10.243, 7.396], [1.39, 3.059, 9.633], [7.485, 3.846, 7.485], [7.651, 5.993, 9.342], [7.238, 3.66, 5.872], [0.405, 1.994, 6.651], [6.852, 5.732, 12.05], [6.791, 7.898, 10.846], [1.698, 5.361, 7.638], [6.35, 9.456, 10.948], [2.68, 9.256, 8.019], [3.778, 3.675, 10.503], [0.732, 9.244, 14.253], [9.713, 1.774, 10.614], [7.784, 0.582, 7.498], [1.443, 4.853, 6.108], [3.001, 4.612, 5.597], [2.54, 1.403, 11.251], [8.394, 4.509, 5.093], [8.338, 4.94, 8.342], [3.43, 1.327, 7.292], [1.965, 6.646, 8.577], [0.536, 7.417, 8.634], [8.731, 2.88, 17.091], [4.382, 4.26, 7.895], [9.346, 4.14, 9.387], [0.031, 8.687, 7.764], [7.431, 8.528, 7.34], [2.192, 9.784, 9.444], [2.275, 9.77, 14.366], [7.33, 10.421, 11.842], [0.649, 3.451, 6.015], [0.347, 5.81, 5.304], [6.787, 10.006, 9.482], [4.195, 2.248, 6.204], [9.213, 5.822, 5.619], [9.158, 5.789, 7.246], [7.05, 6.315, 13.617], [9.852, 1.128, 5.771], [3.47, 6.458, 12.461], [2.832, 2.405, 10.042], [8.248, 0.815, 5.944], [3.086, 7.684, 7.959], [8.273, 8.459, 5.924], [10.147, 2.132, 8.047], [2.183, 6.832, 11.534], [4.998, 4.142, 9.447], [3.798, 1.894, 8.764], [5.355, 8.133, 15.271], [0.03, 9.446, 12.781], [6.281, 5.18, 14.424], [9.158, 1.382, 21.354], [5.234, 10.218, 22.055], [6.088, 5.027, 18.592], [3.96, 3.076, 23.253], [5.433, 6.539, 21.742], [3.032, 2.672, 18.739], [9.418, 8.302, 20.836], [0.718, 4.661, 18.784], [0.934, 3.358, 17.266], [3.869, 2.869, 14.768], [10.188, 10.179, 15.08], [2.853, 8.101, 22.999], [8.196, 6.966, 18.363], [1.066, 4.752, 21.56], [5.327, 3.006, 21.712], [7.787, 1.339, 22.891], [0.396, 6.748, 21.542], [7.272, 2.196, 17.37], [5.518, 2.651, 19.587], [7.8, 5.301, 19.449], [2.613, 4.754, 22.862], [3.414, 10.056, 23.448], [8.726, 4.053, 21.022], [7.134, 7.098, 20.682], [-0.005, 2.95, 21.819], [1.148, 1.485, 18.442], [6.033, 8.487, 22.544], [6.882, 6.326, 23.24], [3.82, 4.659, 21.217], [6.348, 4.724, 21.336], [3.339, 4.924, 16.86], [8.747, 9.86, 22.853], [1.159, 8.696, 22.09], [3.2, 10.075, 16.238], [9.947, 8.733, 17.051], [3.077, 8.324, 19.314], [4.284, 1.108, 19.038], [8.008, 7.96, 22.414], [2.739, 8.364, 17.248], [9.156, 3.009, 23.372], [2.416, 5.452, 19.254], [1.482, 3.084, 23.425], [1.584, 6.51, 23.304], [1.137, 1.093, 21.884], [0.656, 6.326, 17.449], [4.102, 4.571, 18.776], [5.427, 10.029, 19.852], [7.541, 10.44, 15.312], [10.245, 10.189, 21.291], [3.887, 8.129, 21.341], [7.774, 9.999, 18.451], [2.074, 3.149, 15.606], [6.171, 0.396, 23.63], [2.299, 6.498, 16.154], [4.672, 0.67, 17.132], [0.488, 2.83, 19.799], [2.003, 1.131, 16.541], [10.066, 7.67, 18.629], [-0.07, 5.966, 13.748], [8.82, 1.688, 13.273], [7.92, 4.652, 22.738], [1.462, 5.085, 14.904], [6.45, 1.277, 21.326], [1.304, 7.739, 19.806], [8.82, 3.081, 15.498], [6.681, 3.091, 23.221], [9.312, 6.385, 22.75], [3.837, 1.279, 21.377], [4.038, 6.367, 23.262], [8.889, 10.29, 16.752], [2.713, 1.475, 23.023], [0.052, 10.475, 19.384], [0.692, 2.449, 14.39], [7.53, 2.116, 11.364], [9.66, 1.556, 17.534], [8.579, 6.812, 13.842], [6.016, 1.785, 15.158], [4.618, 7.079, 19.21], [9.971, 5.895, 19.844], [6.166, 2.529, 12.964], [9.586, 4.226, 13.304], [6.065, 8.074, 16.66], [4.675, 4.271, 12.912], [8.942, 4.103, 18.122], [3.818, 8.603, 13.003], [8.585, 10.091, 13.502], [7.482, 1.328, 19.38], [6.466, 8.207, 18.685], [0.776, 6.226, 12.07], [1.145, 10.377, 11.035], [6.18, 7.758, 13.869], [4.797, 9.677, 14.902]]}, "run_times": ["melt and quench of 2 cells with the learned potential PET-MAD, 64 runs (164 atoms): 2,063 to 4,478 s each on 4 vCPUs (AMD EPYC, Intel Xeon).", "r²SCAN relaxation, 128 runs (164 atoms): 134 to 1,118 s each on 16 vCPUs (AMD EPYC, Intel Xeon).", "HSE06 single point, 4 runs (164 atoms): 460 to 933 s each on 16 vCPUs (AMD EPYC, Intel Xeon)."]}